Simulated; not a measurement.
{"formula": "Ag5Ga", "space_group": "C2/m", "property": "Bader charges", "method": {"name": "r²SCAN, with Bader's analysis of the density", "program": "our DFT code", "known_error": "In our tests on over 100 crystals, our DFT code's and VASP's mean charges of an element differed by 0.01 e in the median, and by about 0.3 e at most, in perchlorates, where our DFT code's match a calculation with all the electrons."}, "notes": ["A Bader charge is not an oxidation state: in a salt it's usually smaller, and in an alloy it also counts how the atoms share the space.", "Our own script averages the atoms' charges, and gives any maximum of the density on a bond between two like atoms of a non-metal or metalloid to those atoms.", "Electrons between the atoms, as in an electride, count as an atom's unless the density has a maximum there."], "structure": {"cell": {"a": 5.015, "b": 8.666, "c": 5.005, "beta": 109.77}, "sites": [["Ag", "2a", 0, 0, 0], ["Ag", "4g", 0, 0.3361, 0], ["Ag", "4h", 0, 0.167, 0.5], ["Ga", "2d", 0, 0.5, 0.5]], "relaxed_in": "r²SCAN", "starting_structure": "a calculated one from the Alexandria database"}, "values": {"mean_charges_e": {"Ag": -0.05, "Ga": 0.25}, "mean_basin_volumes_Å3": {"Ag": 17.3, "Ga": 15.7}}, "ground_state": {"method": "r²SCAN", "program": "our DFT code", "energy_above_hull_meV_per_atom": 15, "magnetic_order": "none"}, "run_times": {"this_property": ["Our DFT code, r²SCAN single point with Bader charges (6 atoms, 10×10×10 k-mesh): 41 s on 4 vCPUs (AMD EPYC)."]}}